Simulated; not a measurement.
{"formula": "BP", "space_group": "F-43m", "property": "the optical frequencies, with the atoms that move in each", "method": {"name": "lattice dynamics at Γ, starting from the crystal as relaxed in r²SCAN+D3", "program": "our DFT code", "run_in": "r²SCAN+D3", "as_run": ["Our DFT code calculated the vibrations at Γ by perturbation theory in r²SCAN+D3, for the relaxed crystal."], "in_general": "The harmonic frequencies at the zone centre of the primitive cell are calculated in the ground state's own method and magnetic order, for a metal or an insulator. They leave out the longitudinal shift, anharmonicity and the rest of the zone, so they can't show that a crystal is stable. Against 15 or more crystals' measurements, r²SCAN's and HSE06's highest frequency was typically 2 or 3% off, more if soft. Our DFT code gives the force constants, or VASP the forces on displaced atoms, from which our own scripts take them. The scripts impose the crystal's symmetry and the acoustic sum rule, and find the modes."}, "notes": ["Our DFT code calculated the vibrations at Γ by perturbation theory in r²SCAN+D3, for the relaxed crystal."], "values": {"lowest_optical_vibration_at_Γ_in_cm⁻¹": 829, "highest_vibration_at_Γ_without_the_longitudinal_shift_in_cm⁻¹": 829}, "structure": {"cell": {"a": 4.518}, "sites": [["B", "4a", 0, 0, 0], ["P", "4c", 0.25, 0.25, 0.25]], "relaxed_in": "r²SCAN+D3", "starting_structure": "a measured one from the Crystallography Open Database"}, "notes_on_the_results": {"notes": ["Optical vibrations at Γ in cm⁻¹: 829 (×3). Its kinetic energy is 74% B and 26% P. In a polar crystal these are the transverse frequencies.", "Each element's frequency in cm⁻¹, if one of its atoms moved in every primitive cell, all in step, with the other atoms held, as a root mean square over sites and directions: B 714 and P 422. That leaves out the forces between an atom and its own copies, the nearest 3.2 Å away, so an atom that moved alone could be far faster. The root mean square of all the frequencies at Γ, with the three acoustic ones as zero, is 586 cm⁻¹."]}, "run_times": {"this_calculation": ["Our DFT code, r²SCAN+D3 DFPT Γ-point phonons with their ground state (2 atoms, 7×7×7 k-mesh): 3 s on 4 vCPUs (Intel Xeon)."]}}